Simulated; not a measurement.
{"formula": "FeNiPt2", "space_group": "P4/mmm", "property": "magnetocrystalline anisotropy and orbital moments", "method": {"name": "r²SCAN with spin–orbit coupling, in the projected form, by second variation, summed by tetrahedra", "program": "dft", "known_error": "On 20 ferromagnetic metals in our tests, given their measured structures and orders, it had the measured easy direction for 16 and the anisotropy constant within a factor of two for 10, but another order can reverse its sign. r²SCAN has no unique form for spins that can tilt. On 60 random magnets with small cells, in the DFT code but with smearing, older PAW data and coarser k-meshes, the spin–orbit part in its multicollinear form, which we trust less, differed from the projected form's by a median of 21%, and had the other sign for 6. In the projected form, second variation came within 10% of self-consistent runs for 56 of the 58 of those that had both."}, "notes": ["These values belong to the calculated collinear order, which may well not be the real one, and another order would have others.", "With so heavy an element, second variation can be a third off a self-consistent result.", "The anisotropy is for 0 K, and includes the dipolar energy. We haven't tested the orbital moments against measurements.", "The remaining notes are on the crystal's structure and ground state.", "r²SCAN can give a metal moments that are too large, or that the real one lacks, and can choose the wrong order."], "values": {"anisotropy_constant_MJ_per_m3": -2.78, "anisotropy_energy_meV_per_magnetic_atom": -0.47, "easy_plane_at_right_angles_to": "c", "direction_is_clear_of_the_k_point_error": true, "field_that_turns_it_out_of_the_plane_T": 6.3, "spin_magnetisation_T": 1.11, "orbital_moments_μB": {"spins along c": {"Fe": 0.07, "Ni": 0.046, "Pt": 0.091}, "spins along a": {"Fe": 0.084, "Ni": 0.019, "Pt": 0.103}}}, "structure": {"cell": {"a": 3.855, "c": 3.641}, "sites": [["Fe", "1a", 0, 0, 0], ["Ni", "1c", 0.5, 0.5, 0], ["Pt", "2e", 0, 0.5, 0.5]], "relaxed_in": "r²SCAN", "starting_structure": "a calculated one from the Materials Project"}, "ground_state": {"method": "r²SCAN", "program": "dft", "energy_above_hull_meV_per_atom": 0, "magnetic_order": "ferromagnetic"}, "notes_on_the_results": {"notes": ["Spin–orbit coupling is added to the collinear state by second variation. In r²SCAN the spin moments within atomic spheres are Fe 3.49, Ni 0.98, Pt 0.45 μB. The magnetic atoms are taken to be those of Fe and Ni.", "The spins lie in the plane at right angles to c. Along c they cost 0.47 meV per magnetic atom more, so K = −2.78 MJ/m³, to within about 0.14 from the k-points and how they are summed.", "In meV per magnetic atom, the energy along a less that along c is made of −0.45 from spin–orbit coupling in second variation with smearing, −0.01 from removing the smearing and −0.01 from the dipolar fields between the atoms (without a sample's shape). Half the change in each element's spin–orbit energy is Fe −0.29, Ni +0.33, Pt −0.47. That splits what two elements cause together equally between them, and would add up to the first part if second order were exact.", "Orbital moments are means over a site's atoms, projected on orthogonalised (Löwdin) atomic orbitals, in second variation, and positive where parallel to the atom's spin.", "As a magnet it has no easy axis, and so no magnetic hardness.", "The dipolar part is summed over the spin density of the run without spin–orbit coupling. It leaves out each atom's field on itself, taking an atom to be all the points that lie nearest to it. With touching spheres as the atoms, it would be +0.00 meV per magnetic atom, in place of −0.01.", "In its projected form, r²SCAN sees the spin density only along the direction that is being tested, so a tilt of the spins away from that direction has no exchange field.", "The finest k-mesh has 18,522 points. The directions' energies are summed on it by tetrahedra, which have no smearing but converge more slowly with the k-mesh. The density, the spin and orbital moments and the elements' shares have a Gaussian smearing of 0.1 eV. The PAW data and the cutoff, of 627 eV, are the defaults of the DFT code."]}, "run_times": {"this_property": ["r²SCAN single point (4 atoms, 686 k-points, spin-polarised): 11 s on 4 vCPUs (Intel Xeon).", "NumPy and SciPy, dipolar sum over the spin density: 1 s on 4 vCPUs (Intel Xeon).", "r²SCAN single point with force-theorem magnetic anisotropy, continued from the converged state, 2 runs (4 atoms, 686 k-points, spin-polarised): 67 s (5,488-point k-mesh for the non-self-consistent bands) and 2.1 min (18,522-point k-mesh for the non-self-consistent bands) on 4 vCPUs (Intel Xeon).", "Together these used 14 vCPU-minutes."]}}